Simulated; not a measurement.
{"material": "amorphous SiO₂/largely crystalline HfO₂ with an oxide layer of Pm, at 3.6×10¹⁴ cations/cm²", "family": "thinner and thicker dipole layers between amorphous silica and largely crystalline hafnia", "design": {"dopant": "Pm", "codopant": null, "share": 50, "cations": 4}, "added_cations_1e14_per_cm2": {"Pm": 3.63}, "method": "Learned potentials made this structure. NEP89 quenched the two films, and PET-MAD relaxed them, and then, with every mass set to 25 u, melted the middle of the stack at 5000 K, held it at 3200 K for 4.5 ps, cooled it to 1400 K in 9 ps and then to 100 K, and relaxed it. r²SCAN in our DFT code at 500 eV (PAW, Γ point, dipole correction) then relaxed it for up to 12 steps, towards 0.12 eV/Å. Atoms tagged 0 stayed where the potentials put them, and those tagged 2 moved as one body. The undoped stacks' and crystalline oxides' values were calculated beforehand in our DFT code, with the same PAW files. A threshold shift is the vacuum step of a blank, which is the same stack with a layer of HfO₂, less this stack's. The learned potential is poor for open 4f shells, so it melted La in place of Pm, and only the DFT relaxation tells the two apart. There Pm is trivalent, with its 4f electrons held in the core, so their levels are left out of the gap. The blank's layer has as many cations as this one. What HSE06 adds to the blank is taken from a blank with eight. No cell was tested for whether bonds still join the silica to the hafnia.", "check_against_measurements": "At this dose the method failed its check. With La, Al and Y, mean shifts from the blank were 0.165 V off, where predicting no shift gives 0.166, though the three came out in the measured order. From the stack with no layer, which wasn't the check's zero, they were 0.05 V off. The measured values were interpolated or scaled from other doses, and the other elements and quantities are unchecked at this one. No measured shift was compared for Pm.", "limits": "There is no silicon channel, gate metal or fixed charge, and the layer was put at the interface by hand. The potentials have no explicit long-range electrostatics. PET-MAD's energies favour large dipoles more than r²SCAN's do, so it probably exaggerates differences between layers. The slab's free faces can set its gap. The melt's height is fixed by an assumed volume for each oxide, which the added thickness mostly repeats.", "note": "This is one small glass. Its step scatters from glass to glass by 0.6 to 1.2 V, depending on the layer, so only the mean of many is a prediction. A state's shares are as our DFT code divides it among the atoms, and another division would give other shares.", "caution": "Some of these results are doubtful; see the notes after them.", "zero_of_the_shifts": "The blank only adds HfO₂ to HfO₂, which should shift nothing, yet its vacuum step lies 0.21 ± 0.05 V from that of the stack with no layer, for an unknown cause. So the zero of these shifts is unsure by about that much, and those from the blank were mostly more negative than the measured ones.", "threshold_shift_of_all_cells_V": {"mean": -0.421, "standard_error": 0.082, "cells": 128, "mean_from_the_stack_with_no_layer": -0.207}, "r2SCAN": {"vacuum_step_hafnia_less_silica_eV": 0.255, "slab_gap_eV": 3.969, "highest_filled_state_shares": {"O": 0.95, "Si": 0.0, "Hf": 0.05, "Pm": 0.0}, "lowest_empty_state_shares": {"O": 0.71, "Si": 0.24, "Hf": 0.02, "Pm": 0.03}, "threshold_shift_V": -2.175, "largest_force_left_eV_per_angstrom": 0.143, "dopants": {"Pm": {"effective_coordination_number": 4.93, "oxygen_bond_angstrom": 2.337, "share_of_its_oxygens_on_Si": 0.33, "share_of_its_oxygens_on_Hf": 0.83}}, "Si_O_Si_bridges": 44, "oxygens_on_one_Si": 8, "O_O_bonds": 0}, "structure_from_the_learned_potentials": {"cell_angstrom": [10.5, 10.5, 28.0], "elements": "O O O O O O O O Si O Si O O O Si O Si O O Si O Si O O Si Si Si O O O Si O O O Si O Si O O O Si O O O O O O O O Si Si Si Si O Si O O O O Si O O Si O Si O Si O O O Si Si Hf O O Hf Hf O O O O Hf O O O O O Hf O Hf O O O O Hf O O Hf O Hf O Hf O O O O O O Hf O O O O Hf Hf Hf O Hf O O Hf O O O Hf O Hf O O O Hf Hf O O Hf O Hf O O O Hf O Hf O O O O Pm O O O Pm Pm Pm", "tags": "0010101011011011001010000001111001010101011010001010001011110011101010112121222212122121111211212112121222112222121121221121221221221121111212111111111111", "positions_angstrom": [[5.346, 7.885, 5.621], [6.791, 5.822, 6.022], [0.175, 1.521, 9.681], [0.037, 2.566, 6.837], [6.555, 6.448, 12.247], [3.437, 4.273, 8.256], [9.137, 5.902, 12.358], [1.665, 0.792, 5.869], [3.581, 9.392, 12.592], [7.019, 1.978, 14.126], [1.586, 2.216, 6.631], [7.526, 5.219, 10.21], [1.27, 9.692, 9.837], [2.336, 8.826, 7.367], [7.77, 0.694, 9.623], [2.087, 3.44, 10.386], [7.77, 0.373, 6.47], [4.191, 5.452, 5.997], [5.289, 4.161, 13.693], [1.474, 7.513, 7.844], [6.324, 0.471, 10.356], [8.383, 5.905, 6.291], [7.542, 0.557, 8.065], [5.347, 9.317, 7.817], [9.937, 8.491, 6.081], [5.214, 8.133, 8.932], [2.143, 9.734, 6.006], [2.427, 3.089, 13.11], [4.968, 8.531, 12.594], [3.816, 8.518, 9.658], [9.857, 2.747, 10.366], [5.153, 6.782, 8.017], [8.458, 3.424, 8.156], [5.557, 2.21, 12.016], [2.932, 2.97, 9.071], [3.926, 0.201, 11.612], [5.375, 6.476, 6.419], [8.948, 10.132, 10.074], [8.534, 5.994, 7.916], [2.451, 8.47, 11.821], [9.028, 3.075, 6.658], [9.046, 6.064, 16.481], [9.88, 4.285, 9.826], [8.937, 9.77, 6.17], [0.605, 9.026, 15.763], [9.098, 7.178, 5.544], [3.725, 9.862, 5.565], [1.899, 6.135, 7.064], [8.322, 2.076, 10.412], [8.52, 4.809, 9.026], [6.331, 8.027, 11.868], [2.922, 4.879, 6.825], [5.168, 9.394, 6.189], [10.449, 7.977, 7.535], [0.062, 0.054, 10.45], [0.84, 8.941, 5.302], [6.256, 8.086, 10.195], [0.001, 2.895, 11.861], [0.027, 0.112, 12.046], [1.49, 3.61, 11.902], [6.382, 10.398, 5.756], [2.355, 1.893, 8.017], [2.307, 8.482, 10.223], [4.211, 2.124, 9.735], [6.313, 3.067, 13.162], [8.192, 1.866, 5.961], [4.934, 1.251, 10.892], [2.261, 3.598, 6.033], [1.648, 7.221, 9.428], [8.988, 4.465, 5.806], [10.479, 5.592, 13.253], [7.692, 5.381, 11.838], [3.834, 2.476, 22.273], [1.031, 2.763, 16.654], [2.545, 4.23, 22.643], [5.216, 4.3, 17.485], [1.168, 4.228, 21.173], [0.046, 9.479, 20.877], [7.826, 5.972, 20.682], [7.821, 9.474, 20.682], [9.21, 7.725, 18.624], [3.831, 9.476, 22.274], [6.614, 4.198, 19.051], [5.299, 5.978, 20.875], [4.985, 7.727, 22.694], [1.466, 4.247, 19.002], [2.572, 9.477, 20.69], [3.476, 4.459, 14.268], [4.084, 5.85, 18.123], [10.076, 4.262, 16.403], [1.298, 5.833, 16.617], [7.79, 7.725, 22.635], [6.469, 5.822, 16.968], [7.531, 8.875, 16.69], [1.168, 7.73, 21.175], [7.547, 8.826, 12.574], [2.54, 0.727, 22.645], [4.956, 0.941, 17.706], [3.885, 3.872, 16.011], [3.836, 5.976, 22.271], [6.622, 7.775, 18.973], [6.42, 4.228, 21.168], [6.462, 0.768, 19.08], [10.231, 7.729, 22.698], [4.987, 4.227, 22.696], [2.542, 7.73, 22.646], [4.031, 2.688, 18.324], [9.15, 4.269, 18.409], [9.079, 9.476, 22.266], [2.576, 5.98, 20.69], [0.049, 2.479, 20.877], [5.295, 9.479, 20.878], [1.462, 7.801, 19.09], [9.081, 2.478, 22.267], [7.654, 1.057, 15.934], [2.432, 9.514, 18.482], [4.982, 0.728, 22.698], [2.059, 2.387, 18.32], [7.789, 0.73, 22.631], [10.229, 0.728, 22.695], [1.824, 7.374, 15.426], [0.335, 6.989, 13.994], [7.792, 4.23, 22.644], [8.977, 0.085, 14.766], [6.412, 0.729, 21.166], [7.823, 2.486, 20.683], [8.081, 9.289, 18.595], [0.052, 5.98, 20.882], [10.234, 4.226, 22.697], [1.288, 0.666, 19.07], [1.166, 0.728, 21.173], [9.081, 5.976, 22.269], [2.953, 9.746, 14.026], [10.311, 4.468, 14.394], [6.415, 7.728, 21.165], [8.619, 0.688, 17.815], [2.19, 6.05, 18.462], [8.738, 2.778, 16.35], [2.882, 8.071, 16.986], [2.574, 2.475, 20.691], [8.062, 6.064, 18.336], [5.296, 2.479, 20.877], [7.938, 2.607, 18.5], [3.264, 6.398, 14.471], [6.39, 2.505, 17.119], [7.517, 3.919, 12.482], [2.794, 0.641, 17.054], [5.285, 7.897, 17.008], [1.219, 5.183, 12.255], [5.805, 0.192, 16.111], [4.38, 9.633, 18.471], [8.32, 0.457, 12.638], [1.35, 0.554, 15.163], [8.971, 8.089, 15.141]]}, "structure_after_r2SCAN": {"cell_angstrom": [10.5, 10.5, 28.0], "elements": "O O O O O O O O Si O Si O O O Si O Si O O Si O Si O O Si Si Si O O O Si O O O Si O Si O O O Si O O O O O O O O Si Si Si Si O Si O O O O Si O O Si O Si O Si O O O Si Si Hf O O Hf Hf O O O O Hf O O O O O Hf O Hf O O O O Hf O O Hf O Hf O Hf O O O O O O Hf O O O O Hf Hf Hf O Hf O O Hf O O O Hf O Hf O O O Hf Hf O O Hf O Hf O O O Hf O Hf O O O O Pm O O O Pm Pm Pm", "tags": "0010101011011011001010000001111001010101011010001010001011110011101010112121222212122121111211212112121222112222121121221121221221221121111212111111111111", "positions_angstrom": [[5.346, 7.885, 5.621], [6.791, 5.822, 6.022], [0.175, 1.601, 9.643], [0.037, 2.566, 6.837], [6.443, 6.442, 12.171], [3.437, 4.273, 8.256], [9.095, 6.106, 12.125], [1.665, 0.792, 5.869], [3.57, 9.406, 12.566], [7.19, 1.828, 13.748], [1.586, 2.216, 6.631], [7.463, 5.21, 10.145], [1.291, 9.756, 9.73], [2.336, 8.826, 7.367], [7.767, 0.731, 9.64], [2.068, 3.535, 10.331], [7.77, 0.373, 6.47], [4.191, 5.452, 5.997], [5.488, 4.022, 14.0], [1.474, 7.513, 7.844], [6.328, 0.553, 10.41], [8.383, 5.905, 6.291], [7.542, 0.557, 8.065], [5.347, 9.317, 7.817], [9.937, 8.491, 6.081], [5.214, 8.133, 8.932], [2.143, 9.734, 6.006], [2.445, 3.282, 12.993], [4.93, 8.532, 12.52], [3.819, 8.539, 9.642], [9.85, 2.787, 10.39], [5.153, 6.782, 8.017], [8.458, 3.424, 8.156], [5.448, 2.496, 11.919], [2.932, 2.97, 9.071], [3.962, 0.295, 11.738], [5.375, 6.476, 6.419], [8.984, 10.192, 10.078], [8.534, 5.994, 7.916], [2.417, 8.559, 11.756], [9.028, 3.075, 6.658], [8.864, 6.124, 16.208], [9.871, 4.32, 9.824], [8.937, 9.77, 6.17], [0.883, 9.338, 16.009], [9.098, 7.178, 5.544], [3.725, 9.862, 5.565], [1.899, 6.135, 7.064], [8.333, 2.095, 10.45], [8.52, 4.809, 9.026], [6.302, 8.034, 11.819], [2.922, 4.879, 6.825], [5.168, 9.394, 6.189], [10.449, 7.977, 7.535], [0.116, 0.131, 10.39], [0.84, 8.941, 5.302], [6.271, 8.107, 10.15], [0.023, 2.973, 11.855], [0.174, 0.198, 11.982], [1.45, 3.792, 11.832], [6.382, 10.398, 5.756], [2.355, 1.893, 8.017], [2.301, 8.54, 10.168], [4.167, 2.089, 9.727], [6.417, 3.083, 13.088], [8.192, 1.866, 5.961], [4.934, 1.335, 10.938], [2.261, 3.598, 6.033], [1.642, 7.251, 9.426], [8.988, 4.465, 5.806], [10.393, 5.871, 13.098], [7.661, 5.466, 11.76], [3.63, 2.647, 21.857], [0.887, 2.807, 16.237], [2.341, 4.4, 22.227], [5.087, 4.436, 17.098], [0.964, 4.399, 20.757], [-0.158, 9.649, 20.46], [7.622, 6.142, 20.266], [7.616, 9.644, 20.266], [8.992, 8.015, 17.992], [3.626, 9.647, 21.857], [6.476, 4.402, 18.641], [5.095, 6.148, 20.459], [4.78, 7.897, 22.278], [1.297, 4.425, 18.492], [2.368, 9.647, 20.274], [3.605, 4.6, 14.026], [4.037, 5.94, 17.86], [10.002, 4.396, 16.153], [1.143, 6.151, 16.195], [7.586, 7.896, 22.218], [6.325, 6.005, 16.586], [7.401, 9.36, 16.277], [0.963, 7.9, 20.758], [7.523, 8.831, 12.451], [2.335, 0.897, 22.228], [4.778, 1.069, 17.254], [3.482, 4.144, 15.824], [3.632, 6.147, 21.855], [6.47, 7.943, 18.572], [6.215, 4.398, 20.752], [6.298, 0.788, 18.639], [10.027, 7.9, 22.282], [4.782, 4.398, 22.279], [2.338, 7.9, 22.23], [3.966, 2.837, 17.98], [9.016, 4.446, 18.122], [8.875, 9.647, 21.849], [2.372, 6.151, 20.273], [-0.156, 2.649, 20.461], [5.091, 9.649, 20.462], [1.271, 7.951, 18.66], [8.877, 2.648, 21.85], [7.579, 1.059, 15.678], [2.179, 9.644, 17.932], [4.778, 0.898, 22.281], [1.985, 2.561, 17.937], [7.585, 0.9, 22.214], [10.025, 0.898, 22.278], [1.985, 7.676, 14.987], [0.253, 7.295, 13.826], [7.588, 4.4, 22.227], [9.224, 0.2, 14.682], [6.208, 0.899, 20.749], [7.619, 2.656, 20.266], [7.833, 9.606, 18.263], [-0.153, 6.15, 20.466], [10.029, 4.396, 22.28], [1.164, 0.843, 18.638], [0.962, 0.899, 20.756], [8.876, 6.146, 21.852], [2.87, 9.561, 14.016], [10.166, 4.705, 14.17], [6.211, 7.899, 20.748], [8.58, 0.892, 17.591], [2.114, 6.248, 18.01], [8.646, 2.912, 16.063], [2.937, 7.975, 16.696], [2.37, 2.645, 20.275], [7.84, 6.191, 17.991], [5.092, 2.649, 20.461], [7.833, 2.807, 18.111], [3.367, 6.543, 14.15], [6.294, 2.621, 16.747], [7.56, 4.025, 12.447], [2.718, 0.911, 16.639], [5.2, 8.028, 16.709], [1.149, 5.372, 12.126], [5.608, 0.446, 15.615], [4.16, 9.764, 17.973], [8.49, 0.261, 12.583], [1.158, 0.841, 14.954], [9.338, 8.256, 15.673]]}, "notes_on_the_results": {"known_limit": "Where our DFT code holds a lanthanide's 4f shell in the core, it uses pslibrary's PAW files with an added f projector. That projector was set by agreement with VASP, so a repeat in VASP isn't wholly independent. "}, "run_times": ["melt and quench of 2 cells with the learned potential PET-MAD, 64 runs (154 atoms): 2,827 to 5,290 s each on 4 vCPUs (AMD EPYC).", "r²SCAN relaxation in our DFT code, 128 runs (154 atoms): 116 to 854 s each on 16 vCPUs (AMD EPYC, Intel Xeon).", "HSE06 single point in our DFT code, 4 runs (154 atoms): 492 to 603 s each on 16 vCPUs (AMD EPYC)."]}